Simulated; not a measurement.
{"formula": "AgSc(SeO4)2", "space_group": "C2/m", "property": "refractive index and optical absorption", "method": {"name": "r²SCAN by independent particles, moved to HSE06's gap, without excitons, local fields, phonons or spin–orbit coupling", "program": "dft", "known_error": "In our tests on 54 crystals with direct gaps over 1.2 eV, it missed the refractive index measured below the gap by 3% on average, while Abbe numbers were about a quarter too high, and absorption near the edge was often only half the measured."}, "notes": ["The onsets share the error of HSE06's gap. In our tests on 80 compounds of Cu or Ag, HSE06 missed the measured gap by 0.35 eV on average, and was usually too narrow.", "Coordinates of k are in the reciprocal axes of the conventional cell.", "The remaining notes are on the crystal's structure and ground state.", "r²SCAN puts Cu's and Ag's filled d levels too high, so such a compound's gap is typically 0.8 to 1.5 eV too narrow, and can close."], "caution": "Some of these results are doubtful; see the notes after them.", "structure": {"cell": {"a": 8.59, "b": 5.611, "c": 7.308, "beta": 91.4}, "sites": [["Ag", "2a", 0, 0, 0], ["Sc", "2c", 0, 0, 0.5], ["Se", "4i", 0.3531, 0, 0.2694], ["O", "4i", 0.233, 0, 0.4414], ["O", "4i", 0.2693, 0, 0.0695], ["O", "8j", 0.0337, 0.2614, 0.7061]], "relaxed_in": "r²SCAN", "starting_structure": "a calculated one, made by putting other elements into a structure from the Materials Project or the Crystallography Open Database and relaxing it with the learned potential PET-OMat"}, "values": {"refractive_index_at_long_wavelengths": 1.77, "electronic_permittivity": 3.14, "refractive_index_at_589_nm": 1.8, "refractive_index_at_589_nm_by_polarisation": {"along b": 1.78, "at 39° from a": 1.8, "at 40° from c": 1.83}, "birefringence_at_long_wavelengths": 0.046, "birefringence_at_589_nm": 0.05, "abbe_number": 39, "onset_of_direct_absorption_at_1_per_μm_eV": 4.35, "onset_above_band_gap_eV": 0.38, "onset_of_direct_absorption_at_10_per_μm_eV": 5.32, "direct_absorption_at_589_nm_per_μm": 0, "efficiency_of_an_ideal_solar_cell_0.5_μm_thick_by_direct_absorption_percent": 0.0}, "ground_state": {"method": "r²SCAN", "program": "dft", "energy_above_hull_meV_per_atom": 12, "magnetic_order": "none"}, "notes_on_the_results": {"notes": ["Every transition is moved up by 1.47 eV, which makes the least direct gap 4.21 eV, as in HSE06. The band gap in HSE06 is 3.97 eV, and without phonons nothing is absorbed between the two.", "The transition across r²SCAN's least direct gap, at the zone-boundary point k = (1, 0, −0.5), is weak: its Kane energy 2|p|²/m is 0.17 eV, as a mean over polarisations. No transition at that point up to 3.0 eV higher has a mean Kane energy of 1 eV.", "Some polarisation reaches 1 per μm at 4.23 eV, and at 4.81 eV all of them do, a spread of 0.58 eV. The first polarisation lies at 21° from c and the last at 20° from c, 42° apart.", "Up to 11 eV, the mean ε₂, smoothed, has peaks of 0.48 at 4.9 eV, 0.88 at 6.0 eV, 3.3 at 8.0 eV and 3.2 at 9.1 eV.", "Spin–orbit coupling, which is left out, narrows the band gap by 0.05 eV, and may move the onsets by as much."]}, "run_times": {"this_property": ["HSE06 single point with band energies (12 atoms, 64 k-points, bands at 4 k-points): 20 s on 16 vCPUs (AMD EPYC).", "r²SCAN single point with independent-particle optics, 2 runs (12 atoms, 96 k-points): 16 s (1 k-point for the optics, 25 empty bands) and 3.1 min (43 empty bands) on 4 vCPUs (AMD EPYC).", "Together these used 19 vCPU-minutes."]}}